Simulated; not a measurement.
{"formula": "AlTaO4", "space_group": "Pbcn", "property": "Bader charges", "method": {"name": "r²SCAN, with Bader's analysis of the density", "program": "our DFT code", "known_error": "In our tests on over 100 crystals, our DFT code's and VASP's mean charges of an element differed by 0.01 e in the median, and by about 0.3 e at most, in perchlorates, where our DFT code's match a calculation with all the electrons."}, "notes": ["Sites are numbered by element in the order of the structure's list, and are given only where an element's atoms differ by 0.05 e or more.", "A Bader charge is not an oxidation state: in a salt it's usually smaller, and in an alloy it also counts how the atoms share the space.", "Our own script averages the atoms' charges, and gives any maximum of the density on a bond between two like atoms of a non-metal or metalloid to those atoms.", "The values leave out spin–orbit coupling.", "The remaining notes are on the crystal's structure and ground state.", "In a wide-gap oxide of Ti, V, Nb, Ta, Mo or W, the gap in r²SCAN is typically 0 to 15% below the measured edge of absorption, by our tests."], "values": {"mean_charges_e": {"Al": 2.6, "Ta": 3.08, "O": -1.42}, "charges_of_unlike_sites_e": {"O1": -1.39, "O2": -1.45}, "mean_basin_volumes_Å3": {"Al": 3.1, "Ta": 9.0, "O": 12.0}}, "structure": {"cell": {"a": 4.473, "b": 11.287, "c": 4.758}, "sites": [["Al", "4c", 0, 0.0652, 0.25], ["Ta", "4c", 0, 0.3319, 0.25], ["O", "8d", 0.2261, 0.1873, 0.081], ["O", "8d", 0.2329, 0.0574, 0.577]], "relaxed_in": "r²SCAN", "starting_structure": "a measured one from the Crystallography Open Database"}, "ground_state": {"method": "r²SCAN", "program": "our DFT code", "energy_above_hull_meV_per_atom": 0, "magnetic_order": "none"}, "run_times": {"this_property": ["Our DFT code, r²SCAN single point with Bader charges (24 atoms, 168 k-points): 24 s on 4 vCPUs (AMD EPYC)."]}}